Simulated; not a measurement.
{"formula": "C16H11Cl2NO4", "space_group": "P-1", "property": "band gap", "method": {"name": "HSE06, without phonons or spin–orbit coupling, but for the values that name the coupling", "program": "dft", "known_error": ""}, "notes": ["Coordinates of k are in the reciprocal axes of the conventional cell."], "caution": "The crystal's structure or ground state is in some doubt; see the notes after the results.", "values": {"band_gap_eV": 3.69, "gap_type": "direct", "valence_top_at": "zone-boundary point k = (0.5, 0, 0.5)", "conduction_bottom_at": "zone-boundary point k = (0.5, 0, 0.5)", "least_direct_gap_eV": 3.69, "band_gap_with_spin_orbit_eV": 3.69}, "structure": {"cell": {"a": 7.728, "b": 8.028, "c": 12.242, "alpha": 86.01, "beta": 81.74, "gamma": 72.16}, "sites": [["C", "2i", -0.033, 0.2979, 0.1123], ["C", "2i", 0.1282, 0.7477, 0.0905], ["C", "2i", 0.0573, 0.2194, 0.9191], ["C", "2i", 0.1009, 0.2404, 0.0233], ["C", "2i", 0.1264, 0.8773, 0.6203], ["C", "2i", 0.2158, 0.6655, 0.9018], ["C", "2i", 0.19, 0.4601, 0.3865], ["C", "2i", 0.2645, 0.69, 0.0028], ["C", "2i", 0.2014, 0.1834, 0.8224], ["C", "2i", 0.2789, 1, 0.4717], ["C", "2i", 0.2959, 0.1524, 0.4095], ["C", "2i", 0.3338, 0.341, 0.6763], ["C", "2i", 0.3973, 0.838, 0.4414], ["C", "2i", 0.4272, 0.1381, 0.318], ["C", "2i", 0.4505, 0.0252, 0.7114], ["C", "2i", 0.465, 0.1746, 0.6487], ["H", "2i", 0.0057, 0.3165, 0.191], ["H", "2i", 0.0113, 0.9249, 0.6839], ["H", "2i", 0.0838, 0.5674, 0.4278], ["H", "2i", 0.0985, 0.7877, 0.5671], ["H", "2i", 0.1636, 0.4541, 0.3018], ["H", "2i", 0.3205, 0.6188, 0.8326], ["H", "2i", 0.2495, 0.8103, 0.6581], ["H", "2i", 0.3247, 0.4779, 0.3866], ["H", "2i", 0.4062, 0.6655, 0.0144], ["H", "2i", 0.3908, 0.7201, 0.4882], ["H", "2i", 0.4405, 0.252, 0.2692], ["O", "2i", 0.147, 0.0295, 0.5588], ["O", "2i", 0.1794, 0.3041, 0.4474], ["O", "2i", 0.198, 0.3353, 0.7639], ["O", "2i", 0.3266, 0.4835, 0.6342], ["N", "2i", 0.3171, 0.0342, 0.8014], ["Cl", "2i", 0.1932, 0.7829, 0.2146], ["Cl", "2i", 0.3283, 0.1952, 0.0426]], "relaxed_in": "r²SCAN+rVV10", "starting_structure": "a measured one from the Crystallography Open Database"}, "ground_state": {"method": "r²SCAN+rVV10", "program": "dft", "energy_above_hull_meV_per_atom": 311, "band_gap_eV": 2.94, "magnetic_order": "none"}, "notes_on_the_results": {"notes": ["The valence bands are as high at the zone-boundary point k = (0.5, 0, 0), to within 0.01 eV.", "Spin–orbit coupling doesn't change the gap in r²SCAN on this structure, and so is taken not to change HSE06's.", "The remaining notes are on the crystal's structure and ground state.", "The crystal's relaxation moved far from the starting structure.", "Its volume ends 9% smaller than in the measured structure from which it began. The calculation leaves out thermal and zero-point expansion."]}, "run_times": {"this_property": ["HSE06 single point with band energies (68 atoms, 12 k-points, bands at 6 k-points): 48 s on 32 vCPUs (Intel Xeon).", "r²SCAN single point, 2 runs (68 atoms): 10 s (18 k-points) and 38 s (64 k-points) on 16 vCPUs (Intel Xeon).", "r²SCAN single point with band energies, 2 runs (68 atoms, 18 k-points): 26 s (bands at 22 k-points) and 51 s (bands at 95 k-points) on 16 vCPUs (Intel Xeon).", "r²SCAN+SOC single point with band energies (68 atoms, 18 k-points, with a search for the band edges over many further k-points): 52 s on 16 vCPUs (Intel Xeon).", "Together these used 73 vCPU-minutes.", "Of these, the runs added for a study of the band edges with spin–orbit coupling (methods run: r²SCAN, r²SCAN+SOC) used 47 vCPU-minutes.", "A calculation may also rest on runs that weren't added for it."]}}